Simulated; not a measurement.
{"series": "Core levels after a step on α-cristobalite SiO₂(101) with 4.9 single silanols per nm²: H₂O replaces one Cl of grafted WCl₅ after another", "what_changes": "the number of ligands already replaced", "about": "These values are gathered from the members' own records, and the series may have further members that aren't given here. A pair of members is compared in the methods that have both. The methods disagree on it if two put it in opposite orders, each by more than any stated margin, and it's otherwise too close to tell if one is within that margin. Signs are counted likewise. A percentage is null where the mean size is within the margin. Agreement between methods doesn't show that they're right.", "quantities": [{"quantity": "W 4f7/2 binding energy from the clean face's vacuum level, in eV", "methods_and_checks": ["Plane-wave PAW DFT in VASP 6.6.1, as the difference of total energies with and without a core hole, corrected on a surface for the hole's periodic images. Each functional takes the same structure, which r²SCAN+rVV10 in our DFT code relaxed, mostly from a learned potential's proposal. Each element's binding energies are tied to one measured line, so the functionals' agreement on their size shows little, and it's their changes between members that test them. The runs have a frozen core, and on our test molecules r²SCAN's 2p shifts of Al, Si, P and S were on average 6 to 7% larger than all-electron PySCF's, by up to 0.6 eV, and some metals' were off by as large a share or more. A small shift whose initial- and final-state parts nearly cancel can be off by a larger one. A member with unlike atoms of an element gives the sort that its note names. Unless the quantity names an element, that atom can be of another element from one member to the next, as the one that binds comes first. Outside metals each face has its own zero, its vacuum level, so a change of binding energy between faces includes that of their potentials, and spectra wouldn't show it as it stands. Members can differ in their site and coverage, and their own records have the known errors."], "members": [{"member": "0", "note": "4f7/2 of W in Cl3HOW, bonded to O and 3 Cl, and to 2 O of the surface; its own record has a doubt; its sort is unchecked against measurements", "r²SCAN": 41.19, "HSE06": 41.5, "PBEsol": 40.68}, {"member": "1", "note": "4f7/2 of W in Cl2H2O2W, bonded to 2 O and 2 Cl, and to 2 O of the surface; its own record has a doubt; its sort is unchecked against measurements", "r²SCAN": 41.08, "HSE06": 41.4, "PBEsol": 40.58}], "agreement": {"margin": 0.1, "all methods": {"on_each_member's_sign": {"agree": 2, "disagree": 0}, "on_each_pair's_order": {"agree": 0, "disagree": 0, "too_close_to_tell": 1}}, "HSE06 against r²SCAN": {"on_each_member's_sign": {"agree": 2, "disagree": 0}, "on_each_pair's_order": {"agree": 0, "disagree": 0, "too_close_to_tell": 1}, "mean_difference": 0.315, "mean_absolute_difference_as_percent_of_the_mean_size": 0.8, "mean_absolute_difference_in_changes_between_members_as_percent_of_their_mean_size": 9.1}, "PBEsol against r²SCAN": {"on_each_member's_sign": {"agree": 2, "disagree": 0}, "on_each_pair's_order": {"agree": 0, "disagree": 0, "too_close_to_tell": 1}, "mean_difference": -0.505, "mean_absolute_difference_as_percent_of_the_mean_size": 1.2, "mean_absolute_difference_in_changes_between_members_as_percent_of_their_mean_size": 9.1}}}, {"quantity": "Cl 2p3/2 binding energy from the clean face's vacuum level, in eV", "methods_and_checks": ["Plane-wave PAW DFT in VASP 6.6.1, as the difference of total energies with and without a core hole, corrected on a surface for the hole's periodic images. Each functional takes the same structure, which r²SCAN+rVV10 in our DFT code relaxed, mostly from a learned potential's proposal. Each element's binding energies are tied to one measured line, so the functionals' agreement on their size shows little, and it's their changes between members that test them. The runs have a frozen core, and on our test molecules r²SCAN's 2p shifts of Al, Si, P and S were on average 6 to 7% larger than all-electron PySCF's, by up to 0.6 eV, and some metals' were off by as large a share or more. A small shift whose initial- and final-state parts nearly cancel can be off by a larger one. A member with unlike atoms of an element gives the sort that its note names. Unless the quantity names an element, that atom can be of another element from one member to the next, as the one that binds comes first. Outside metals each face has its own zero, its vacuum level, so a change of binding energy between faces includes that of their potentials, and spectra wouldn't show it as it stands. Members can differ in their site and coverage, and their own records have the known errors."], "members": [{"member": "0", "note": "2p3/2 of Cl in Cl3HOW, bonded to W; the mean of 1 at 204.38 and 2 at 204.82 in r²SCAN; its sort is unchecked against measurements", "r²SCAN": 204.67, "HSE06": 204.72, "PBEsol": 204.67}, {"member": "1", "note": "2p3/2 of Cl in Cl2H2O2W, bonded to W; the mean of 1 at 204.23 and 1 at 204.83 in r²SCAN; its own record has a doubt; its sort is unchecked against measurements", "r²SCAN": 204.53, "HSE06": 204.58, "PBEsol": 204.54}], "agreement": {"margin": 0.1, "all methods": {"on_each_member's_sign": {"agree": 2, "disagree": 0}, "on_each_pair's_order": {"agree": 1, "disagree": 0}}, "HSE06 against r²SCAN": {"on_each_member's_sign": {"agree": 2, "disagree": 0}, "on_each_pair's_order": {"agree": 1, "disagree": 0}, "mean_difference": 0.05, "mean_absolute_difference_as_percent_of_the_mean_size": 0.0, "mean_absolute_difference_in_changes_between_members_as_percent_of_their_mean_size": 0.0}, "PBEsol against r²SCAN": {"on_each_member's_sign": {"agree": 2, "disagree": 0}, "on_each_pair's_order": {"agree": 1, "disagree": 0}, "mean_difference": 0.005, "mean_absolute_difference_as_percent_of_the_mean_size": 0.0, "mean_absolute_difference_in_changes_between_members_as_percent_of_their_mean_size": 7.1}}}, {"quantity": "O 1s binding energy from the clean face's vacuum level, in eV", "methods_and_checks": ["Plane-wave PAW DFT in VASP 6.6.1, as the difference of total energies with and without a core hole, corrected on a surface for the hole's periodic images. Each functional takes the same structure, which r²SCAN+rVV10 in our DFT code relaxed, mostly from a learned potential's proposal. Each element's binding energies are tied to one measured line, so the functionals' agreement on their size shows little, and it's their changes between members that test them. The runs have a frozen core, and on our test molecules r²SCAN's 2p shifts of Al, Si, P and S were on average 6 to 7% larger than all-electron PySCF's, by up to 0.6 eV, and some metals' were off by as large a share or more. A small shift whose initial- and final-state parts nearly cancel can be off by a larger one. A member with unlike atoms of an element gives the sort that its note names. Unless the quantity names an element, that atom can be of another element from one member to the next, as the one that binds comes first. Outside metals each face has its own zero, its vacuum level, so a change of binding energy between faces includes that of their potentials, and spectra wouldn't show it as it stands. Members can differ in their site and coverage, and their own records have the known errors."], "members": [{"member": "0", "note": "1s of O in Cl3HOW, bonded to H and W; its own record has a doubt; its sort is unchecked against measurements. Its energy was slow to settle, probably as electrons drifted into a level that the hole pulls down, so every functional's value may include some or all of that transfer.", "HSE06": 538.05, "PBEsol": 538.02}, {"member": "1", "note": "1s of O in Cl2H2O2W, bonded to H and W; its own record has a doubt; its sort is unchecked against measurements", "r²SCAN": 537.88, "HSE06": 537.88, "PBEsol": 537.87}]}, {"quantity": "shift from the substrate's own line, of a surface atom that the species has changed, in eV", "methods_and_checks": ["Plane-wave PAW DFT in VASP 6.6.1, as the difference of total energies with and without a core hole, corrected on a surface for the hole's periodic images. Each functional takes the same structure, which r²SCAN+rVV10 in our DFT code relaxed, mostly from a learned potential's proposal. Each element's binding energies are tied to one measured line, so the functionals' agreement on their size shows little, and it's their changes between members that test them. The runs have a frozen core, and on our test molecules r²SCAN's 2p shifts of Al, Si, P and S were on average 6 to 7% larger than all-electron PySCF's, by up to 0.6 eV, and some metals' were off by as large a share or more. A small shift whose initial- and final-state parts nearly cancel can be off by a larger one. A member with unlike atoms of an element gives the sort that its note names. Unless the quantity names an element, that atom can be of another element from one member to the next, as the one that binds comes first. Outside metals each face has its own zero, its vacuum level, so a change of binding energy between faces includes that of their potentials, and spectra wouldn't show it as it stands. Members can differ in their site and coverage, and their own records have the known errors."], "members": [{"member": "0", "note": "1s of surface O bonded to Si, and to W of the species; its sort is unchecked against measurements", "r²SCAN": -0.32, "HSE06": -0.29, "PBEsol": -0.27}, {"member": "1", "note": "1s of surface O bonded to Si, and to W of the species; its own record has a doubt; its sort is unchecked against measurements", "r²SCAN": -0.45, "HSE06": -0.43, "PBEsol": -0.4}], "agreement": {"margin": 0.1, "all methods": {"on_each_member's_sign": {"agree": 2, "disagree": 0}, "on_each_pair's_order": {"agree": 1, "disagree": 0}}, "HSE06 against r²SCAN": {"on_each_member's_sign": {"agree": 2, "disagree": 0}, "on_each_pair's_order": {"agree": 1, "disagree": 0}, "mean_difference": 0.025, "mean_absolute_difference_as_percent_of_the_mean_size": 6.5, "mean_absolute_difference_in_changes_between_members_as_percent_of_their_mean_size": 7.7}, "PBEsol against r²SCAN": {"on_each_member's_sign": {"agree": 2, "disagree": 0}, "on_each_pair's_order": {"agree": 1, "disagree": 0}, "mean_difference": 0.05, "mean_absolute_difference_as_percent_of_the_mean_size": 13.0, "mean_absolute_difference_in_changes_between_members_as_percent_of_their_mean_size": 0.0}}}]}